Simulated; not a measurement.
{"formula": "CdNpVO6", "space_group": "C2/c", "property": "effective masses", "method": {"name": "r²SCAN without spin–orbit coupling or phonons, as the bare bands' conductivity masses, averaged over each edge's carriers at 300 K", "program": "The DFT code and BoltzTraP2 26.3.1"}, "notes": ["A carrier's mass is the harmonic mean over directions.", "The distance to the next band is the least at one k-point, among the states within 0.1 eV of the edge.", "The moments are held in their order, which a real crystal may have lost at 300 K. Another order, even of nearly the same energy, can halve or double a heavy mass.", "Values are capped at 50 mₑ. A heavier mass is only rough, and the interpolation's noise can make it far too light.", "In reality an actinide's 5f bands are much changed by spin–orbit coupling and by correlation, which are left out, so the figures for any edge that is made of them are only a rough guide.", "The remaining notes are on the crystal's structure and ground state.", "A partly filled 5f shell has several states in r²SCAN, and a calculation can end in one that is up to 0.1 eV per atom above the lowest, with another gap and another ranking of the magnetic orders. An order of the 5f electrons can distort a crystal far more here than it really does: in our tests it strained a cubic one by 3.5%.", "The ground state's moments on neptunium are the spins alone, without the orbital moments that spin–orbit coupling brings. The real moments on neptunium, and their order, may be quite different, or they may vanish.", "r²SCAN puts the filled 5f levels of neptunium too high and the empty ones too low, so the real gap may be much wider than r²SCAN's, as it was by 1.5 to 2 eV in our tests of three dioxides.", "With spin–orbit coupling a gap in r²SCAN is usually too narrow, so it needn't be nearer the real one than the gap without.", "r²SCAN can choose the wrong magnetic order, or give one to a crystal that really has none."], "caution": "Some of these results are doubtful; see the notes after them.", "values": {"electron_mass_mₑ": 1.8, "electron_masses_by_direction_mₑ": {"at 23° from a": 1.2, "along [101]": 1.9, "along b": 3.2}, "electron_density_of_states_mass_mₑ": 1.7, "effective_density_of_conduction_states_at_300_K_per_cm3": 5.8e+19, "distance_to_the_next_conduction_band_of_its_spin_eV": 0.03, "hole_mass_mₑ": "over 50", "hole_masses_by_direction_mₑ": {"along a": 27, "normal to the ab plane": "over 50", "along b": "over 50"}, "hole_density_of_states_mass_mₑ": 25, "effective_density_of_valence_states_at_300_K_per_cm3": 3.1e+21, "distance_to_the_next_valence_band_of_its_spin_eV": 0.0}, "structure": {"cell": {"a": 4.688, "b": 11.619, "c": 9.464, "beta": 95.59}, "sites": [["Cd", "4a", 0, 0, 0], ["Np", "4e", 0, 0.319, 0.25], ["V", "4e", 0, 0.5878, 0.25], ["O", "8f", 0.158, 0.4914, 0.1436], ["O", "8f", 0.189, 0.1683, 0.6153], ["O", "8f", 0.231, 0.1584, 0.1503]], "relaxed_in": "r²SCAN", "starting_structure": "a calculated one from the Alexandria database"}, "ground_state": {"method": "r²SCAN", "program": "dft", "energy_above_hull_meV_per_atom": 77, "magnetic_order": "antiferromagnetic", "kind_of_order_is_decided_in_this_method": false}, "notes_on_the_results": {"notes": ["Holes: 26.7 mₑ along a, 1600 normal to the ab plane and 5900 along b, with a harmonic mean of 78. Their density-of-states mass, with all bands and valleys, is 24.7 mₑ. At the edge's own wavevector, the next band of its spin lies 0.01 eV lower. Among the states within 0.1 eV of the edge, that vertical distance falls to zero.", "The gap of these bands, 1.16 eV, is well under HSE06's, 2.89, so their edges may be other states than the real ones, or have other shapes.", "The magnetic cell is twice as large as the crystal's primitive cell. That folds the bands, so the next band can be the same one, brought from another wavevector.", "The remaining notes are on the crystal's structure and ground state.", "The crystal's relaxation began in space group P-31c with 18 atoms in the primitive cell, and didn't keep that symmetry.", "The magnetic order is undecided, since a start with parallel spins from this structure ends lower.", "Against the structure on which the magnetic orders were first compared, the lowest one's relaxation strains the crystal by up to 22.4% and shifts atoms by up to 0.79 Å.", "Relaxed from the crystal's structure, a start with parallel spins ends as low or lower, so the magnetic order is in doubt.", "The magnetic order is in doubt, since the runs that ranked the orders may have filled the orbitals differently.", "The ground state's band edges weren't searched for again with spin–orbit coupling, so its gap with that may be too wide."], "on_the_method": {"known_error": "We have no test on magnets or on bands as narrow as its holes', whose masses depend strongly on the functional, and whose real carriers often hop as small polarons."}}, "run_times": {"this_property": ["r²SCAN single point with band energies, 5 runs (36 atoms, 96 k-points, spin-polarised): from 71 s (bands at 82 k-points) to 8.0 min (bands at 320 k-points) on 16 vCPUs, summing to 24 min.", "BoltzTraP2, band interpolation and Boltzmann transport (36 atoms, 16 bands, 192 irreducible k-points): 8 s on 4 vCPUs (Intel Xeon).", "Together these used 6.4 vCPU-hours."]}}